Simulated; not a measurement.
{"formula": "Hf3N4", "space_group": "I-43d", "property": "the elastic constants, and the bulk, shear and Young's moduli", "method": {"name": "small strains, starting from the crystal as relaxed in optB88-vdW", "program": "VASP 6.6.1", "run_in": "optB88-vdW", "as_run": ["VASP strained the relaxed crystal, in optB88-vdW."], "in_general": "The cell is strained slightly along each independent direction, its atoms are relaxed, and the elastic constants are read from the stresses, in the ground state's own method and magnetic order. The moduli are Hill's means for a dense polycrystal at 0 K. They say how a perfect crystal gives at first, and nothing of when it yields or breaks. Our DFT code, VASP or ABINIT gives the forces and stresses, and our own scripts fit the constants to them. Outside our DFT code they also relax the atoms, and they correct VASP's stress for its cutoff."}, "notes": ["VASP strained the relaxed crystal, in optB88-vdW."], "values": {"bulk_modulus_in_GPa": 228, "shear_modulus_in_GPa": 127, "Young's_modulus_in_GPa": 322}, "structure": {"cell": {"a": 6.718}, "sites": [["Hf", "12a", 0.375, 0, 0.25], ["N", "16c", 0.0673, 0.0673, 0.0673]], "relaxed_in": "optB88-vdW", "starting_structure": "a measured one from the Crystallography Open Database"}, "notes_on_the_results": {"notes": ["Elastic constants in GPa (atoms relaxed under strains of about 1%): C₁₁ = 419, C₁₂ = 133, C₄₄ = 118.", "A polycrystal, by Hill's mean: bulk modulus 228 GPa, shear modulus 127 GPa, Young's modulus 322 GPa, Poisson's ratio 0.26."]}, "run_times": {"this_calculation": ["The learned potential PET-OMat, finite-difference Hessian to precondition DFT's relaxation, 3 runs (14 atoms): 8 s each on 4 vCPUs (AMD EPYC), summing to 24 s.", "VASP, optB88-vdW relaxation in a fixed cell for the elastic constants, 3 runs (14 atoms, 5×5×5 k-mesh): from 60 s (1 step) to 3.0 min (3 steps) on 16 vCPUs, summing to 6.9 min.", "Together these used 1.9 vCPU-hours."]}}